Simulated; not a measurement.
{"series": "Wet etching of Si(OSiH₃)F₂–OSiH₃, with 4 further water molecules", "what_changes": "the etchant", "about": "These values are gathered from the members' own records, and the series may have further members that aren't given here. A pair of members is compared in the methods that have both. The methods disagree on it if two put it in opposite orders, each by more than any stated margin, and it's otherwise too close to tell if one is within that margin. Signs are counted likewise. A percentage is null where the mean size is within the margin. Agreement between methods doesn't show that they're right.", "quantities": [{"quantity": "the free-energy barrier at 25 °C, in kJ/mol, as the largest rise from the separate reactants, their complex or an intermediate", "methods_and_checks": ["Each cluster is a free molecule, whose name gives the bond that breaks after a dash, or as atoms 1 and 2 of its SMILES, and one step's rate isn't a film's etch rate. The functionals' values are def2-TZVPD single points by PySCF 2.15.1, in SMD water unless another continuum is named, on B3LYP-D4's structures, which a learned potential proposed, and with B3LYP-D4's vibrations. Any CCSD(T) is Psi4 1.11's DLPNO, with MP2's correction to the basis limit and ωB97M-V's solvation. The separate reactants are the cluster alone, and the etchant with its waters, each at 1 mol/L but for water, which is pure. Every method's barrier is along the path whose top is the lowest found by ωB97M-V, though it may start from a minimum beside that path, and every method's highest free energy is on that same path, which needn't be the lowest by the other methods. These calculations missed their check against measurements. ωB97M-V's barriers are 13 kJ/mol (17%) off on average for molecules in water, and order 49 of 53 clearly different pairs rightly, but its differences are about as far off as the measured ones are large. Against films' etch rates it's 27 kJ/mol (30%) off for Si, Ge and their compounds, and 44 (54%) too low for metals' oxides. It orders only 24 of 35 clear pairs of films rightly, and wrongly makes nitride faster than silica in dilute HF, and Ge slower than Si in H₂O₂.", {"for": ["OH⁻", "H₃O⁺ (hydrolysis)"], "about": "Water's own path also runs in such a bath, so a barrier above water's doesn't mean that this etchant slows the step."}, {"for": ["H₃O⁺ (hydrolysis)"], "about": "H₃O⁺ has to stay beside the bond, and one of its own few waters attacks, so its barrier is probably higher than in a bath. "}], "members": [{"member": "water", "note": "Associative.", "ωB97M-V": 45.3, "PBE0-D3(BJ)": 50.3, "r²SCAN-D4": 42.5, "LC-ωPBE-D3(BJ)": 50.2, "ωB97M-V in C-PCM": 55.1}, {"member": "OH⁻", "note": "Associative.", "ωB97M-V": 67.5, "PBE0-D3(BJ)": 59.2, "r²SCAN-D4": 57.1, "LC-ωPBE-D3(BJ)": 67.2, "ωB97M-V in C-PCM": 65.5}, {"member": "H₃O⁺ (hydrolysis)", "note": "Associative.", "ωB97M-V": 65.1, "PBE0-D3(BJ)": 65.5, "r²SCAN-D4": 62.3, "LC-ωPBE-D3(BJ)": 66.2, "ωB97M-V in C-PCM": 78.7}, {"member": "HF", "note": "Associative.", "ωB97M-V": 42.3, "PBE0-D3(BJ)": 53.1, "r²SCAN-D4": 36.6, "LC-ωPBE-D3(BJ)": 48.2}, {"member": "F⁻", "note": "Associative.", "ωB97M-V": 54.7, "PBE0-D3(BJ)": 57.6, "r²SCAN-D4": 36.6, "LC-ωPBE-D3(BJ)": 59.6, "ωB97M-V in C-PCM": 51.4}, {"member": "HF₂⁻", "note": "Associative. Its record lists a doubt.", "ωB97M-V": 34.6, "PBE0-D3(BJ)": 39.0, "r²SCAN-D4": 25.6, "LC-ωPBE-D3(BJ)": 41.1, "ωB97M-V in C-PCM": 37.2}, {"member": "H₃PO₄", "note": "Associative.", "ωB97M-V": 55.5, "PBE0-D3(BJ)": 56.4, "r²SCAN-D4": 52.2, "LC-ωPBE-D3(BJ)": 55.5, "ωB97M-V in C-PCM": 61.1}]}, {"quantity": "the path's highest free energy above the separate reactants at 25 °C, in kJ/mol", "methods_and_checks": ["Each cluster is a free molecule, whose name gives the bond that breaks after a dash, or as atoms 1 and 2 of its SMILES, and one step's rate isn't a film's etch rate. The functionals' values are def2-TZVPD single points by PySCF 2.15.1, in SMD water unless another continuum is named, on B3LYP-D4's structures, which a learned potential proposed, and with B3LYP-D4's vibrations. Any CCSD(T) is Psi4 1.11's DLPNO, with MP2's correction to the basis limit and ωB97M-V's solvation. The separate reactants are the cluster alone, and the etchant with its waters, each at 1 mol/L but for water, which is pure. Every method's barrier is along the path whose top is the lowest found by ωB97M-V, though it may start from a minimum beside that path, and every method's highest free energy is on that same path, which needn't be the lowest by the other methods. These calculations missed their check against measurements. ωB97M-V's barriers are 13 kJ/mol (17%) off on average for molecules in water, and order 49 of 53 clearly different pairs rightly, but its differences are about as far off as the measured ones are large. Against films' etch rates it's 27 kJ/mol (30%) off for Si, Ge and their compounds, and 44 (54%) too low for metals' oxides. It orders only 24 of 35 clear pairs of films rightly, and wrongly makes nitride faster than silica in dilute HF, and Ge slower than Si in H₂O₂.", {"for": ["OH⁻", "H₃O⁺ (hydrolysis)"], "about": "Water's own path also runs in such a bath, so a barrier above water's doesn't mean that this etchant slows the step."}, {"for": ["H₃O⁺ (hydrolysis)"], "about": "H₃O⁺ has to stay beside the bond, and one of its own few waters attacks, so its barrier is probably higher than in a bath. "}], "members": [{"member": "water", "ωB97M-V": 45.3, "PBE0-D3(BJ)": 50.3, "r²SCAN-D4": 42.5, "LC-ωPBE-D3(BJ)": 50.2, "ωB97M-V in C-PCM": 55.1}, {"member": "OH⁻", "ωB97M-V": 39.3, "PBE0-D3(BJ)": 42.0, "r²SCAN-D4": 34.2, "LC-ωPBE-D3(BJ)": 44.5, "ωB97M-V in C-PCM": 36.2}, {"member": "H₃O⁺ (hydrolysis)", "ωB97M-V": 65.1, "PBE0-D3(BJ)": 65.5, "r²SCAN-D4": 62.3, "LC-ωPBE-D3(BJ)": 66.2, "ωB97M-V in C-PCM": 78.7}, {"member": "HF", "ωB97M-V": 42.3, "PBE0-D3(BJ)": 53.1, "r²SCAN-D4": 36.6, "LC-ωPBE-D3(BJ)": 48.2}, {"member": "F⁻", "ωB97M-V": 54.7, "PBE0-D3(BJ)": 57.6, "r²SCAN-D4": 36.6, "LC-ωPBE-D3(BJ)": 59.6, "ωB97M-V in C-PCM": 51.2}, {"member": "HF₂⁻", "ωB97M-V": 34.6, "PBE0-D3(BJ)": 39.0, "r²SCAN-D4": 25.6, "LC-ωPBE-D3(BJ)": 41.1, "ωB97M-V in C-PCM": 37.2}, {"member": "H₃PO₄", "ωB97M-V": 55.5, "PBE0-D3(BJ)": 56.4, "r²SCAN-D4": 52.2, "LC-ωPBE-D3(BJ)": 55.5, "ωB97M-V in C-PCM": 61.1}]}, {"quantity": "the free energy of the whole reaction with the neutral reagent, between separate molecules with no explicit water at 25 °C, in kJ/mol", "methods_and_checks": ["Each cluster is a free molecule, whose name gives the bond that breaks after a dash, or as atoms 1 and 2 of its SMILES, and one step's rate isn't a film's etch rate. The functionals' values are def2-TZVPD single points by PySCF 2.15.1, in SMD water unless another continuum is named, on B3LYP-D4's structures, which a learned potential proposed, and with B3LYP-D4's vibrations. Any CCSD(T) is Psi4 1.11's DLPNO, with MP2's correction to the basis limit and ωB97M-V's solvation. The separate reactants are the cluster alone, and the etchant with its waters, each at 1 mol/L but for water, which is pure.", "Against eight measured equilibria, ωB97M-V's net reactions are 28 kJ/mol (109%) too favourable for the four in which HF replaces a borate's OH, and 6 (47%) off on average for the rest.", {"for": ["HF"], "about": "Against the NBS tables (Wagman et al., J. Phys. Chem. Ref. Data 11, Suppl. 2, 1982), ωB97M-V in SMD hydrates a lone HF 14 kJ/mol (43%) too weakly, and a water 4 kJ/mol (16%) too strongly, which by itself makes the side with HF too high."}], "members": [{"member": "water", "ωB97M-V": 6.5, "PBE0-D3(BJ)": 7.6, "r²SCAN-D4": 5.5, "LC-ωPBE-D3(BJ)": 9.4, "CCSD(T)": 9.1, "ωB97M-V in C-PCM": 7.0}, {"member": "HF", "ωB97M-V": -13.7, "PBE0-D3(BJ)": -11.6, "r²SCAN-D4": -17.3, "LC-ωPBE-D3(BJ)": -9.1, "CCSD(T)": -13.4, "ωB97M-V in C-PCM": -10.6}, {"member": "H₃PO₄", "ωB97M-V": 22.4, "PBE0-D3(BJ)": 22.9, "r²SCAN-D4": 22.5, "LC-ωPBE-D3(BJ)": 22.6, "CCSD(T)": 23.3, "ωB97M-V in C-PCM": 24.5}], "agreement": {"margin": 4.0, "all methods": {"on_each_member's_sign": {"agree": 3, "disagree": 0}, "on_each_pair's_order": {"agree": 3, "disagree": 0}}, "PBE0-D3(BJ) against ωB97M-V": {"on_each_member's_sign": {"agree": 3, "disagree": 0}, "on_each_pair's_order": {"agree": 3, "disagree": 0}, "mean_difference": 1.23, "mean_absolute_difference_as_percent_of_the_mean_size": 8.7, "mean_absolute_difference_in_changes_between_members_as_percent_of_their_mean_size": 4.4}, "r²SCAN-D4 against ωB97M-V": {"on_each_member's_sign": {"agree": 3, "disagree": 0}, "on_each_pair's_order": {"agree": 3, "disagree": 0}, "mean_difference": -1.5, "mean_absolute_difference_as_percent_of_the_mean_size": 11.0, "mean_absolute_difference_in_changes_between_members_as_percent_of_their_mean_size": 10.2}, "LC-ωPBE-D3(BJ) against ωB97M-V": {"on_each_member's_sign": {"agree": 3, "disagree": 0}, "on_each_pair's_order": {"agree": 3, "disagree": 0}, "mean_difference": 2.57, "mean_absolute_difference_as_percent_of_the_mean_size": 18.1, "mean_absolute_difference_in_changes_between_members_as_percent_of_their_mean_size": 12.2}, "CCSD(T) against ωB97M-V": {"on_each_member's_sign": {"agree": 3, "disagree": 0}, "on_each_pair's_order": {"agree": 3, "disagree": 0}, "mean_difference": 1.27, "mean_absolute_difference_as_percent_of_the_mean_size": 8.9, "mean_absolute_difference_in_changes_between_members_as_percent_of_their_mean_size": 6.4}, "ωB97M-V in C-PCM against ωB97M-V": {"on_each_member's_sign": {"agree": 3, "disagree": 0}, "on_each_pair's_order": {"agree": 3, "disagree": 0}, "mean_difference": 1.9, "mean_absolute_difference_as_percent_of_the_mean_size": 13.4, "mean_absolute_difference_in_changes_between_members_as_percent_of_their_mean_size": 7.2}}}]}